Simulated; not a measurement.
{"material": "Im-3m Ta(100) on P2₁3 CoSi(100)", "family": "joints between two conductors", "design": {"substrate": "CoSi", "film": "Ta", "fit": 1}, "method": "One abrupt interface between two stoichiometric slabs in vacuum, at 0 K, with the film strained to the substrate. Indices are on the axes of each space group's standard setting. Each crystal was relaxed beforehand in r²SCAN+rVV10 in VASP. The learned potential PET-MAD ranked its faces and endings, and with D3 chose the arrangement, and but for magnetic metals and some other magnets set the film's thinning and inner displacements and each slab's far face, which DFT holds as they are. r²SCAN+rVV10 in our DFT code (PAW, 480 eV, dipole correction) relaxed up to 6 Å on each side of the interface, and the same atoms of each slab alone, for up to three pairs of endings. The values are those of the pair with the highest work of separation less the cost of its two cuts, which is the potential's less what the bare slabs gain in DFT.", "check_against_measurements": {"summary": "The works were compared with published values for 30 pairs. The 6 pairs of solid elements, whose values rest on estimated surface energies, were 0.27 J/m² off (root mean square), but the 24 of a metal on a carbide, nitride or boride, mostly measured as liquid drops and then raised by 28% (the median by which the solid metals' calculated surface energies exceed their liquids' measured surface tensions), were 1.3 J/m² too high on average, and their differences hardly beat predicting none (1.15 against 1.26 J/m²). The work functions of 41 faces, nearly all of elements, were 0.31 eV off, and 0.11 eV too low on average. Works between other compounds, and the distance, are unchecked. About a fifth of the library was added after this comparison: most of its magnets, ordered alloys and semimetals, every crystal of over 24 atoms, and those with Pr, Nd or a noble gas.", "properties": {"work of separation": {"bar": "missed, with an error in a change of 1.18 J/m², against a bar of 0.45 and 1.44 for predicting no change", "least_change_taken_as_resolved": "1.45 J/m²"}, "contact potential": {"bar": "missed, with an error in a change of 0.41 eV, against a bar of 0.30 and 0.82 for predicting no change", "least_change_taken_as_resolved": "0.45 eV"}}}, "warnings": ["Nothing tests how far the two crystals would react in time, or whether this interface could be grown. Other faces, endings or oxygen contents can give very different values."], "caution": "Some of these results are doubtful; see the notes after them.", "substrate": {"formula": "CoSi", "space_group": "P2_13", "lattice_lengths_A": [4.376, 4.376, 4.376], "face": "(100)", "cells_in_the_ending": 1, "outer_planes_before_relaxing": "CoSi, CoSi at 0.9 Å, CoSi at 2.2 Å", "on_the_relaxed_bare_face": "each element's outermost atom lies at a depth of 0.0 Å for Si and 0.0 Å for Co", "bare_work_function_eV": 4.6}, "film": {"formula": "Ta", "space_group": "Im-3m", "lattice_lengths_A": [3.294, 3.294, 3.294], "face": "(100)", "cells_in_the_ending": 1, "outer_planes_before_relaxing": "Ta, Ta at 1.6 Å", "note": "The lattice lengths are the unstrained crystal's, and the bare levels the strained film's.", "bare_work_function_eV": 4.03}, "fit": "9 cells of Ta(100) on 5 of CoSi(100), with [010] along [012], in 95.7 Å² and 183 atoms; the film is strained by −1.0% and −1.0% in the plane and +1.5% along its normal", "values": {"work_of_separation_J_per_m2": 4.16, "shortest_distance_across_A": 2.27, "contact_potential_eV": -0.57}, "standard_errors": {}, "definitions": {"work_of_separation_J_per_m2": "The energy to part the interface into two relaxed slabs, with the film still strained.", "shortest_distance_across_A": "The shortest distance between an atom of the substrate and one of the film.", "contact_potential_eV": "The film's work function less the substrate's, on the bare faces that join."}, "search": ["the learned potential PET-MAD, with D3's dispersion, relaxed 32 placings, and has a work of separation of 4.53 J/m² for this one", "CoSi ends, before relaxing and in one cell of its face, in CoSi, CoSi at 0.9 Å, CoSi at 2.2 Å"], "other_endings": [], "bonding": "shortest distance across 2.27 Å (Ta–Co, the film's atom first); contacts within 1.17 times their covalent radii and 0.7 Å of both atoms' shortest: Ta–Co 18.8 per nm² at 2.27–3.19 Å, Ta–Si 27.2 per nm² at 2.43–3.21 Å", "structure": {"cell_A": [[4.376, 8.752, 0.0], [-8.752, 4.376, 0.0], [0.0, 0.0, 38.4]], "symbols": "Co Si Si Co Co Si Si Co Co Si Si Co Co Si Si Co Co Si Si Co Co Si Si Co Co Si Si Co Co Si Si Co Co Si Si Co Co Si Si Co Co Si Si Co Co Si Si Co Co Si Si Co Co Si Si Co Co Si Si Co Co Si Si Co Co Si Si Co Co Si Si Co Co Si Si Co Co Si Si Co Co Si Si Co Co Si Si Co Co Si Si Co Co Si Si Co Co Si Si Co Co Si Si Co Co Si Si Co Co Si Si Co Co Si Si Co Co Si Si Co Ta Ta Ta Ta Ta Ta Ta Ta Ta Ta Ta Ta Ta Ta Ta Ta Ta Ta Ta Ta Ta Ta Ta Ta Ta Ta Ta Ta Ta Ta Ta Ta Ta Ta Ta Ta Ta Ta Ta Ta Ta Ta Ta Ta Ta Ta Ta Ta Ta Ta Ta Ta Ta Ta Ta Ta Ta Ta Ta Ta Ta Ta Ta", "substrate_atoms": 120, "positions_from_the_learned_potential_A": [[-3.9, 6.13, 7.57], [-1.71, 6.94, 7.51], [-3.96, 8.32, 8.15], [-1.73, 4.79, 8.38], [-2.64, 7.03, 9.66], [-0.41, 6.15, 9.65], [-2.61, 4.78, 10.46], [-0.46, 8.28, 10.54], [-3.92, 6.1, 11.8], [-1.78, 6.97, 11.84], [-3.97, 8.34, 12.65], [-1.73, 4.83, 12.7], [-2.64, 7.02, 13.97], [-0.41, 6.15, 14.02], [-2.58, 4.78, 14.87], [-0.47, 8.28, 14.85], [-3.9, 6.11, 16.16], [-1.73, 6.95, 16.27], [-3.96, 8.33, 17.0], [-1.73, 4.85, 17.07], [-2.66, 7.1, 18.36], [-0.97, 6.05, 19.5], [-2.57, 3.63, 20.14], [-0.5, 8.35, 19.06], [-3.9, 10.51, 7.57], [-1.71, 11.31, 7.51], [-3.96, 12.69, 8.15], [-1.73, 9.17, 8.38], [-2.64, 11.4, 9.66], [-0.41, 10.52, 9.65], [-2.61, 9.16, 10.46], [-4.84, 3.9, 10.54], [-3.92, 10.47, 11.8], [-1.78, 11.34, 11.84], [-3.97, 12.72, 12.65], [-1.73, 9.21, 12.7], [-2.64, 11.4, 13.97], [-0.41, 10.53, 14.02], [-2.6, 9.15, 14.82], [-4.81, 3.92, 14.89], [-3.92, 10.48, 16.13], [-1.78, 11.37, 16.18], [-4.0, 12.71, 17.0], [-1.75, 9.21, 16.98], [-2.69, 11.47, 18.31], [-0.5, 10.56, 18.29], [-2.65, 9.34, 19.08], [-4.95, 3.92, 19.32], [0.47, 1.76, 7.57], [-6.08, 6.94, 7.51], [0.42, 3.94, 8.15], [-6.11, 4.79, 8.38], [-7.01, 7.03, 9.66], [-4.78, 6.15, 9.65], [-6.98, 4.78, 10.46], [-4.84, 8.28, 10.54], [0.46, 1.72, 11.8], [-6.16, 6.97, 11.84], [0.41, 3.97, 12.65], [-6.11, 4.83, 12.7], [-7.02, 7.02, 13.97], [-4.79, 6.15, 14.02], [-6.96, 4.79, 14.83], [-4.83, 8.28, 14.87], [0.47, 1.72, 16.13], [-6.15, 6.98, 16.2], [0.43, 4.07, 17.02], [-6.07, 4.85, 17.03], [-7.03, 7.08, 18.29], [-4.69, 6.09, 18.54], [-7.06, 4.96, 19.04], [-4.77, 8.28, 19.2], [0.47, 6.13, 7.57], [2.67, 6.94, 7.51], [0.42, 8.32, 8.15], [-6.11, 9.17, 8.38], [1.74, 7.03, 9.66], [-4.78, 10.52, 9.65], [1.77, 4.78, 10.46], [3.92, 8.28, 10.54], [0.46, 6.1, 11.8], [2.6, 6.97, 11.84], [0.41, 8.34, 12.65], [-6.11, 9.21, 12.7], [1.73, 7.02, 13.97], [-4.79, 10.53, 14.02], [1.78, 4.77, 14.82], [3.92, 8.29, 14.87], [0.48, 6.09, 16.06], [2.59, 6.95, 16.18], [0.4, 8.25, 16.96], [-6.1, 9.2, 17.04], [1.7, 6.93, 18.3], [-4.84, 10.54, 18.36], [1.8, 4.8, 19.45], [3.83, 8.23, 19.35], [0.47, 10.51, 7.57], [-1.71, 2.56, 7.51], [-3.96, 3.94, 8.15], [2.64, 9.17, 8.38], [-2.64, 2.65, 9.66], [-0.41, 1.77, 9.65], [1.77, 9.16, 10.46], [-0.46, 3.9, 10.54], [0.46, 10.47, 11.8], [-1.78, 2.59, 11.84], [-3.97, 3.97, 12.65], [2.64, 9.21, 12.7], [-2.64, 2.64, 13.97], [-0.41, 1.78, 14.02], [1.77, 9.16, 14.82], [-0.46, 3.9, 14.88], [0.46, 10.46, 16.12], [-1.77, 2.62, 16.23], [-3.92, 4.01, 17.1], [2.63, 9.17, 17.01], [-2.71, 2.51, 18.29], [-0.44, 1.65, 18.4], [1.6, 9.08, 19.09], [-0.55, 3.73, 19.03], [-1.67, 1.11, 30.89], [0.52, 1.84, 29.42], [-1.67, 1.11, 27.74], [0.52, 1.84, 26.05], [-1.62, 1.12, 24.42], [0.59, 1.78, 22.79], [-1.46, 1.32, 21.04], [-0.21, 4.03, 30.89], [1.98, 4.75, 29.42], [-0.21, 4.03, 27.74], [1.98, 4.76, 26.05], [-0.2, 4.07, 24.37], [2.03, 4.82, 22.64], [-0.16, 4.09, 21.26], [1.24, 6.94, 30.89], [3.43, 7.67, 29.42], [1.25, 6.94, 27.74], [3.44, 7.67, 26.05], [1.27, 6.94, 24.41], [3.44, 7.74, 22.67], [1.19, 7.11, 20.9], [-7.51, 4.03, 30.89], [-5.32, 4.75, 29.42], [-7.5, 4.03, 27.74], [-5.31, 4.76, 26.05], [-7.46, 3.98, 24.38], [-5.26, 4.68, 22.68], [-7.35, 3.82, 21.17], [-6.05, 6.94, 30.89], [-3.86, 7.67, 29.42], [-6.04, 6.94, 27.74], [-3.85, 7.67, 26.05], [-6.06, 6.94, 24.4], [-4.02, 7.74, 22.72], [-6.23, 6.81, 20.89], [-4.59, 9.86, 30.89], [-2.4, 10.59, 29.42], [-4.59, 9.86, 27.74], [-2.4, 10.59, 26.05], [-4.62, 9.89, 24.38], [-2.38, 10.48, 22.77], [-4.59, 10.01, 20.98], [-4.59, 2.57, 30.89], [-2.4, 3.3, 29.42], [-4.59, 2.57, 27.74], [-2.4, 3.3, 26.05], [-4.58, 2.53, 24.41], [-2.46, 3.31, 22.75], [-0.14, 10.76, 20.91], [-3.13, 5.48, 30.89], [-0.94, 6.21, 29.42], [-3.13, 5.48, 27.74], [-0.94, 6.21, 26.05], [-3.18, 5.5, 24.37], [-0.97, 6.23, 22.74], [-3.37, 5.82, 20.95], [-1.67, 8.4, 30.89], [0.52, 9.13, 29.42], [-1.67, 8.4, 27.74], [0.52, 9.13, 26.05], [-1.7, 8.36, 24.41], [0.6, 9.08, 22.85], [-1.79, 8.2, 21.14]], "relaxed_positions_A": [[-3.9, 6.13, 7.57], [-1.71, 6.94, 7.51], [-3.96, 8.32, 8.15], [-1.73, 4.79, 8.38], [-2.64, 7.03, 9.66], [-0.41, 6.15, 9.65], [-2.61, 4.78, 10.46], [-0.46, 8.28, 10.54], [-3.92, 6.1, 11.8], [-1.78, 6.97, 11.84], [-3.97, 8.34, 12.65], [-1.73, 4.83, 12.7], [-2.64, 7.02, 13.97], [-0.41, 6.15, 14.02], [-2.59, 4.79, 14.86], [-0.47, 8.29, 14.86], [-3.9, 6.1, 16.2], [-1.73, 6.94, 16.29], [-3.97, 8.33, 17.03], [-1.74, 4.84, 17.09], [-2.66, 7.1, 18.4], [-0.93, 6.07, 19.49], [-2.58, 3.62, 20.18], [-0.52, 8.37, 19.1], [-3.9, 10.51, 7.57], [-1.71, 11.31, 7.51], [-3.96, 12.69, 8.15], [-1.73, 9.17, 8.38], [-2.64, 11.4, 9.66], [-0.41, 10.52, 9.65], [-2.61, 9.16, 10.46], [-4.84, 3.9, 10.54], [-3.92, 10.47, 11.8], [-1.78, 11.34, 11.84], [-3.97, 12.72, 12.65], [-1.73, 9.21, 12.7], [-2.64, 11.4, 13.97], [-0.41, 10.53, 14.02], [-2.6, 9.15, 14.83], [-4.82, 3.93, 14.9], [-3.92, 10.48, 16.17], [-1.78, 11.38, 16.2], [-4.01, 12.71, 17.02], [-1.75, 9.21, 17.02], [-2.7, 11.5, 18.35], [-0.5, 10.57, 18.32], [-2.66, 9.36, 19.11], [-4.94, 3.93, 19.33], [0.47, 1.76, 7.57], [-6.08, 6.94, 7.51], [0.42, 3.94, 8.15], [-6.11, 4.79, 8.38], [-7.01, 7.03, 9.66], [-4.78, 6.15, 9.65], [-6.98, 4.78, 10.46], [-4.84, 8.28, 10.54], [0.46, 1.72, 11.8], [-6.16, 6.97, 11.84], [0.41, 3.97, 12.65], [-6.11, 4.83, 12.7], [-7.02, 7.02, 13.97], [-4.79, 6.15, 14.02], [-6.97, 4.79, 14.83], [-4.83, 8.29, 14.89], [0.47, 1.72, 16.17], [-6.14, 6.98, 16.23], [0.42, 4.07, 17.02], [-6.08, 4.85, 17.07], [-7.06, 7.09, 18.33], [-4.7, 6.09, 18.54], [-7.07, 4.99, 19.08], [-4.72, 8.27, 19.31], [0.47, 6.13, 7.57], [2.67, 6.94, 7.51], [0.42, 8.32, 8.15], [-6.11, 9.17, 8.38], [1.74, 7.03, 9.66], [-4.78, 10.52, 9.65], [1.77, 4.78, 10.46], [3.92, 8.28, 10.54], [0.46, 6.1, 11.8], [2.6, 6.97, 11.84], [0.41, 8.34, 12.65], [-6.11, 9.21, 12.7], [1.73, 7.02, 13.97], [-4.79, 10.53, 14.02], [1.79, 4.77, 14.83], [3.92, 8.29, 14.88], [0.47, 6.09, 16.09], [2.59, 6.95, 16.22], [0.4, 8.26, 16.97], [-6.1, 9.2, 17.09], [1.65, 6.92, 18.36], [-4.85, 10.54, 18.41], [1.81, 4.78, 19.49], [3.81, 8.22, 19.42], [0.47, 10.51, 7.57], [-1.71, 2.56, 7.51], [-3.96, 3.94, 8.15], [2.64, 9.17, 8.38], [-2.64, 2.65, 9.66], [-0.41, 1.77, 9.65], [1.77, 9.16, 10.46], [-0.46, 3.9, 10.54], [0.46, 10.47, 11.8], [-1.78, 2.59, 11.84], [-3.97, 3.97, 12.65], [2.64, 9.21, 12.7], [-2.64, 2.64, 13.97], [-0.41, 1.78, 14.02], [1.77, 9.16, 14.83], [-0.46, 3.91, 14.89], [0.44, 10.47, 16.14], [-1.77, 2.6, 16.25], [-3.93, 4.0, 17.1], [2.62, 9.16, 17.04], [-2.72, 2.5, 18.33], [-0.45, 1.65, 18.45], [1.58, 9.08, 19.12], [-0.54, 3.77, 19.07], [-1.65, 1.11, 30.93], [0.53, 1.84, 29.46], [-1.65, 1.11, 27.79], [0.54, 1.84, 26.09], [-1.62, 1.12, 24.46], [0.58, 1.79, 22.88], [-1.47, 1.28, 21.1], [-0.2, 4.03, 30.93], [1.99, 4.75, 29.46], [-0.19, 4.03, 27.79], [2.0, 4.76, 26.09], [-0.2, 4.06, 24.41], [2.02, 4.81, 22.7], [-0.17, 4.03, 21.29], [1.26, 6.94, 30.93], [3.45, 7.67, 29.46], [1.27, 6.94, 27.79], [3.46, 7.67, 26.09], [1.27, 6.95, 24.42], [3.47, 7.74, 22.74], [1.24, 7.11, 20.95], [-7.49, 4.03, 30.93], [-5.3, 4.75, 29.46], [-7.49, 4.03, 27.79], [-5.3, 4.76, 26.09], [-7.46, 3.99, 24.42], [-5.26, 4.71, 22.77], [-7.29, 3.83, 21.21], [-6.03, 6.94, 30.93], [-3.84, 7.67, 29.46], [-6.03, 6.94, 27.79], [-3.84, 7.67, 26.09], [-6.04, 6.95, 24.45], [-4.01, 7.73, 22.78], [-6.26, 6.8, 20.93], [-4.57, 9.86, 30.93], [-2.38, 10.59, 29.46], [-4.57, 9.86, 27.79], [-2.38, 10.59, 26.09], [-4.59, 9.89, 24.4], [-2.37, 10.47, 22.81], [-4.6, 10.01, 21.05], [-4.57, 2.57, 30.93], [-2.38, 3.3, 29.46], [-4.57, 2.57, 27.79], [-2.38, 3.3, 26.09], [-4.55, 2.53, 24.45], [-2.45, 3.3, 22.81], [-0.17, 10.8, 20.94], [-3.11, 5.48, 30.93], [-0.92, 6.21, 29.46], [-3.11, 5.48, 27.79], [-0.92, 6.21, 26.09], [-3.15, 5.49, 24.42], [-0.94, 6.23, 22.78], [-3.4, 5.83, 20.94], [-1.65, 8.4, 30.93], [0.53, 9.13, 29.46], [-1.65, 8.4, 27.79], [0.54, 9.13, 26.09], [-1.68, 8.37, 24.44], [0.59, 9.09, 22.86], [-1.8, 8.19, 21.17]], "largest_force_eV_per_A": 0.053}, "notes_on_the_results": {"warnings": ["The joined cell has rearranged, moving an atom of Si in CoSi by 1.5 Å, and another search could end elsewhere."]}, "run_times": ["structure search with the learned potential PET-MAD and D3 (183 atoms): 372 s on 16 vCPUs (AMD EPYC).", "r²SCAN+rVV10 relaxation of a slab in our DFT code, 3 runs (63 to 183 atoms): 45 to 712 s each on 16 vCPUs (Intel Xeon).", "r²SCAN+rVV10 single point of a slab in our DFT code (183 atoms): 256 s on 60 vCPUs (AMD EPYC).", "r²SCAN+rVV10 single point of a slab in our DFT code, 2 runs (63 to 120 atoms): 46 to 105 s each on 16 vCPUs (Intel Xeon)."]}